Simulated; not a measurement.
{"formula": "Ac2ZnCoO6", "space_group": "Fm-3m", "property": "altermagnetism and spin splitting", "method": {"name": "r²SCAN+U (U = 2.3 eV on Co)", "program": "dft", "known_error": "Its classing of a given order agreed with a second analysis for all 137 antiferromagnets in our tests, so it is as sure as the calculated order and structure."}, "notes": ["These values belong to the calculated collinear order, which may well not be the real one, and another order would have others.", "The values leave out spin–orbit coupling.", "The remaining notes are on the crystal's structure and ground state.", "In our tests on oxides, the gap in r²SCAN with a U missed measured ones by 0.5 eV on average, and was about as often too wide as too narrow.", "r²SCAN+U can choose the wrong magnetic order, or give one to a crystal that really has none."], "structure": {"cell": {"a": 7.844}, "sites": [["Zn", "4a", 0, 0, 0], ["Co", "4b", 0.5, 0.5, 0.5], ["Ac", "8c", 0.25, 0.25, 0.25], ["O", "24e", 0.2594, 0, 0]], "relaxed_in": "r²SCAN+U (U = 2.3 eV on Co)", "starting_structure": "a calculated one from the Alexandria database"}, "values": {"is_altermagnet": false, "largest_spin_moment_within_a_sphere_μB": 1.09}, "ground_state": {"method": "r²SCAN+U", "program": "dft", "energy_above_hull_meV_per_atom": 0, "magnetic_order": "antiferromagnetic"}, "notes_on_the_results": {"notes": ["In the calculated order, spins are opposed in 2/3 of the Co–Co pairs at 5.55 Å and in none at 7.84 Å. The real crystal's pattern can be another.", "It isn't an altermagnet, since a translation takes one spin's atoms to the other's, which makes the two spins' bands the same at every k-point. None of the orders that were searched is one."]}}